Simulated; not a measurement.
{"what": "Modifying a surface, as before an etch: added HCl, on Si(110), with one H on each top Si atom", "coverage": "2 HCl molecules in the cell, which is 1.6 per nm², or 1/3 for each (1×1) cell of the unreconstructed face", "series": "The coverage changes, through 1, 2, 3, 4 and 6 in the cell.", "method": "Plane-wave PAW DFT in our DFT code, with a smooth cutoff centred on 570 eV, a Γ-centred 3×3 mesh, a dipole correction, and Gaussian smearing of 0.02 eV, extrapolated to zero. Slabs and gases were relaxed in r²SCAN+rVV10. RPBE, rev-vdW-DF2 and HSE06 are single points on the r²SCAN+rVV10 structures and lattice, and of those only rev-vdW-DF2 has dispersion. The cell keeps the untreated lattice, so a modified layer can be strained. Energies have no zero-point, thermal or spin–orbit terms, and none is a barrier. Each slab's energy had a search for lower electronic states, spin-polarised ones included (a lighter one in HSE06). Each gas is the lowest of a few shapes, in each functional's own lowest spin, which needn't be the measured ground state.", "starting_surface": "H₂₄Si₆₀, over 125.4 Å². The slab was cut from the bulk crystal, with 5 atomic layers and an H-capped back. The lowest layer and its H are held.", "search": "Basin hopping with short anneals, on the learned potentials PET-MAD-XS and PET-MAD-S (1.6), which have no spin, tried 4,700 structures, with the added atoms on the surface, in its bonds and beneath it. From the lowest, 400 more were tried on another learned potential. The lowest structures on like materials, at a neighbouring coverage (after a further search) and with other added elements were also tried here, first on a learned potential. The surface's own atoms could move, but none was added or lost. A structure didn't count if a molecule had come off (but for a hydride that hydrogen bonds hold), if two like added atoms had bonded, if one lay among the held atoms, or if it stood over 6 Å above the starting top. DFT calculated 20 of them and relaxed 13, with PET-MAD-S choosing the optimiser's steps. The lowest in this cell needn't be the real surface's form, nor one that it can reach.", "known_errors": "This kind's check against measurements passed for structures, and missed for energies and levels. In r²SCAN+rVV10, 25 bond lengths of adatoms on metals, Si and Ge were off by a mean 1.3% (0.03 Å), and the commonest site was right in all 30 layers, though for I on Ni(100) the lowest structure was a rebuilt one, and not the measured overlayer. It overbound H, O, Cl and I on metals by a mean 12% of the bond to the free atom (0.41 eV in 14 cases, against a mark of 8%), and by 28% in the four with a halogen. On those 14, rev-vdW-DF2 erred by 12% and RPBE by 5%. They take the lowest calculated coverage, which can be below the measured one. In r²SCAN+rVV10, eight changes of a work function, ionisation energy or electron affinity were off by a mean 38% (0.51 eV, against a mark of 25%), and 11 of 12 measured signs were right. The largest error was 87% (2.6 eV), for O on diamond, where the search found a rebuilt layer that the real surface needn't have. No binding energy was checked on a semiconductor. Against nine measured enthalpies of reactions among main-group gases, the bare electronic energies were off by a mean 2% (0.16 eV) in r²SCAN+rVV10, 8% in RPBE, 5% in rev-vdW-DF2 and 2% in HSE06. Against four of tungsten's fluorides, which also lack spin–orbit coupling, r²SCAN+rVV10 overbound by a mean 7% (0.9 eV). Removal energies haven't been checked against measurements, and aren't etch rates. They can jump by several eV between coverages, with how well the hole heals. Of about 1,600 whose remaining atoms another calculation also reached, a fifth were over 10% lower with the rest in its lowest known form. RPBE's removal energies can be far below the others'. In one test each on Si, TiN and HfO₂, relaxing the slabs in RPBE at its own volume raised them by 1, 5 and 19% (up to 0.65 eV), which closed under a fifth of that difference. A second search, twice as hard and from another seed, ended over 0.05 eV a cell above or below the first in 3 of 78 plain overlayers, and in 33 of 76 rebuilt layers. Those 33 differed by a median 3% of the mean reaction energy (0.04 eV), and four by over 10%. On the same structures and one k-point, VASP differed from our DFT code by a mean 0.7% in both 173 reaction energies (0.01 eV) and 100 removal energies (0.03 eV). Lower structures can still have been missed. A rebuilt layer's shift of levels depends on the structure that its search ended in, which all the methods share. In 76 such layers a second search moved it by a mean 22% (0.24 eV) in r²SCAN+rVV10, and by up to 2 eV, with a change of sign. It moved 78 plain overlayers' shifts by a mean 4%, and seven of those by 0.05 to 0.5 eV.", "lowest_structure_in_r²SCAN+rVV10": "Back bonds broken in the cell: 3. Added atoms that lie beneath a neighbour: 0. Atoms other than H, N, O, S and halogens that lie over 1.2 Å from the starting places that they best match: 1 Si (up to 4.8 Å; 1 lifted by over 1.5 Å, and at most 2.1). Still whole: 0 of the 2 HCl. New bonds among the surface's own atoms: 1 Si–Si.", "reaction_energies_eV (negative is downhill)": [{"reaction": "HCl(g) → HCl(surface, split or whole)", "mean_from_the_starting_surface": {"r²SCAN+rVV10": -0.69, "RPBE": -0.28, "rev-vdW-DF2": -0.62, "HSE06": -0.48}, "methods_on_its_sign": "they agree", "mean_from_1_to_2_in_the_cell": {"r²SCAN+rVV10": -0.92, "RPBE": -0.54, "rev-vdW-DF2": -0.8, "HSE06": -0.77}}], "taking_off_an_atom": {"about": "The energy to take one atom of the surface into the gas, alone or with ligands from within 5 Å. PET-MAD-S ranked up to 12 unlike atoms that have enough within that reach, mostly with only their own and the nearest others, and DFT relaxed what the easiest of those left behind. That had no further search, so each value is an upper bound on its reaction's energy in this cell. A lone atom was taken from a modified site. Bonds and moves are net changes, since a like atom can drop into the hole. Only these products were tried.", "from_this_surface": [{"leaves_as": "SiHCl₂(g)", "its_unpaired_electrons_in_r²SCAN+rVV10": 1, "energy_eV": {"r²SCAN+rVV10": 3.0, "RPBE": 2.24, "rev-vdW-DF2": 2.98, "HSE06": 2.72}, "methods_on_the_sign": "they agree", "bonds_cut": {"Si–Si": 1}, "its_ligands": "It had 3 of its 3 ligands already.", "atoms_tried": 2, "largest_move_of_the_rest_Å": 0.1}, {"leaves_as": "SiCl₂(g)", "its_unpaired_electrons_in_r²SCAN+rVV10": 0, "energy_eV": {"r²SCAN+rVV10": 1.97, "RPBE": 1.04, "rev-vdW-DF2": 1.66, "HSE06": 1.54}, "methods_on_the_sign": "they agree", "bonds_cut": {"Si–Si": 1, "Si–H": 1}, "net_bonds_gained_by_the_rest": {"Si–H": 1}, "its_ligands": "It had 2 of its 2 ligands already.", "atoms_tried": 2, "largest_move_of_the_rest_Å": 1.91}], "from_the_starting_surface": [{"leaves_as": "SiH(g)", "its_unpaired_electrons_in_r²SCAN+rVV10": 1, "energy_eV": {"r²SCAN+rVV10": 6.34, "RPBE": 5.36, "rev-vdW-DF2": 5.85, "HSE06": 6.21}, "methods_on_the_sign": "they agree", "bonds_cut": {"Si–Si": 3}, "net_bonds_gained_by_the_rest": {"Si–Si": 2}, "its_ligands": "It had 1 of its 1 ligand already.", "atoms_tried": 2, "largest_move_of_the_rest_Å": 1.29, "doubts": ["Some of these results are doubtful; see the notes after them."], "notes_on_the_results": {"doubts": ["It has little or no gap in r²SCAN+rVV10, and the mesh was chosen for a slab with one."]}}]}, "the_modified_layer": {"about": "All in r²SCAN+rVV10, as means over each group. For the surface's own atoms, two numbers are the values before and after the modification. Bonds are judged by distance. A back bond joins two of the starting surface's atoms, other than H and terminal groups, and counts as broken once it's 25% longer or another atom has gone into it. ICOHP (more negative for a stronger covalent bond, and not a bond energy) and the bond order ICOBI come from our DFT code's own, still provisional projection, and compare only between bonds of the same elements. Bader's charges are left out where their basins are in doubt. Löwdin's depend on the projection, and show only trends.", "added_atoms": [{"atoms": "2 Cl, bonded to 1 Si", "height_over_those_Å": 1.09, "Bader_charge_e": -0.78, "Löwdin_charge_e": -0.23, "Cl–Si": {"length_Å": 2.058, "ICOHP_eV": -7.16, "ICOBI": 0.89}}, {"atoms": "2 H, bonded to 1 Si", "height_over_those_Å": 0.5, "Bader_charge_e": -0.67, "Löwdin_charge_e": -0.07, "H–Si": {"length_Å": 1.477, "ICOHP_eV": -6.26, "ICOBI": 0.93}}], "lowest_and_highest_added_atom_over_the_starting_top_Å": [-0.58, 2.0], "mean_distance_to_the_nearest_like_added_atom_Å": {"H": 1.82, "Cl": 3.31}, "the_surface's_atoms": [{"atoms": "1 lifted Si, bonded to 2 Cl of the added atoms", "rise_Å": 2.13, "Bader_charge_e": [0.67, 2.0], "change_of_Löwdin_charge_e": 0.65, "back_bonds_an_atom": {"before": 3.0, "kept": 0.0, "broken": 3.0, "new": {"Si": 1.0}}}, {"atoms": "2 Si, bonded to 1 H of the added atoms", "rise_Å": 0.14, "Bader_charge_e": [0.67, 1.36], "change_of_Löwdin_charge_e": 0.12, "back_bonds_an_atom": {"before": 3.0, "kept": 2.0, "broken": 1.0}, "kept_back_bonds": {"to": "Si", "length_Å": [2.346, 2.338], "ICOHP_eV": [-5.56, -5.61], "ICOBI": [0.95, 0.961]}}], "broken_back_bonds_in_the_cell": 3}, "levels_eV": {"about": "The edges are the highest filled and lowest empty levels on the mesh, from the vacuum over the top face. The whole slab's are often states of its untreated back, so the upper half's take only levels with a third or more of their weight above about the starting slab's middle, and can jump by 1 eV or more as a level crosses that share. They are a thin slab's, which may be surface states, and aren't the bulk's ionisation energy or electron affinity.", "edges": {"r²SCAN+rVV10": {"before": {"whole_slab": [-4.82, -3.59], "upper_half": [-4.82, -3.59]}, "after": {"whole_slab": [-5.18, -3.9], "upper_half": [-5.18, -3.9]}}, "HSE06": {"before": {"whole_slab": [-5.05, -3.4], "upper_half": [-5.05, -3.4]}, "after": {"whole_slab": [-5.44, -3.74], "upper_half": [-5.44, -3.74]}}}, "rise_of_the_vacuum_level_over_the_held_atoms'_potential": {"r²SCAN+rVV10": 0.33, "RPBE": 0.33, "rev-vdW-DF2": 0.33, "HSE06": 0.36}}, "other_structures": {"others_that_r²SCAN+rVV10_relaxed_to_within_0.01_to_0.2_eV_a_cell": 4}, "structure": {"about": "Relaxed in r²SCAN+rVV10, in Cartesian Å, and without its 48 deepest atoms.", "cell": [[11.531, 0.0, 0.0], [0.0, 10.872, 0.0], [0.0, 0.0, 30.0]], "added": ["Cl 1.65 5.95 14.09", "Cl 9.88 5.96 14.09", "H 0.91 9.93 11.52", "H 10.62 9.93 11.51"], "others": ["Si 0.00 6.52 13.00", "H 0.01 8.00 12.97", "H 7.65 0.89 12.09", "H 3.89 0.89 12.09", "H 5.77 8.69 12.08", "H 3.93 6.27 12.08", "H 7.60 6.28 12.08", "H 9.60 3.18 12.08", "H 1.93 3.17 12.08", "H 5.77 3.18 12.07", "H 8.95 8.31 12.03", "H 2.59 8.31 12.03", "Si 2.16 9.32 11.02", "Si 9.37 9.32 11.02", "Si 0.00 5.40 10.92", "Si 9.59 4.08 10.89", "Si 1.94 4.07 10.89", "Si 7.66 0.02 10.87", "Si 3.87 0.02 10.87", "Si 3.87 5.41 10.87", "Si 7.66 5.41 10.87", "Si 5.77 9.55 10.86", "Si 5.77 4.04 10.85", "H 0.00 0.58 10.16", "Si 0.00 6.80 9.02", "Si 1.93 8.15 8.99", "Si 9.60 8.15 8.99", "Si 5.77 8.15 8.97", "Si 3.85 6.78 8.96", "Si 7.68 6.78 8.96", "Si 9.60 2.74 8.95", "Si 1.93 2.74 8.95", "Si 7.70 1.36 8.95", "Si 3.83 1.36 8.95", "Si 5.77 2.70 8.94", "Si 0.00 1.41 8.93"]}, "run_times": ["r²SCAN+rVV10 relaxation of the starting surface in our DFT code, with other functionals' single points (84 atoms): 344 s on 16 vCPUs (AMD EPYC).", "r²SCAN+rVV10 relaxations of a gas in our DFT code, with other functionals' single points, 4 runs (2 to 4 atoms): 291 to 682 s each on 8 vCPUs (AMD EPYC).", "relaxations with the treatment undone, on the learned potential PET-MAD-S (1.6): 24 s on 16 vCPUs (AMD EPYC 9755).", "r²SCAN+rVV10 relaxations of the surfaces that products leave behind, in our DFT code, with other functionals' single points, 2 runs (82 to 84 atoms): 886 to 1,403 s each on 16 vCPUs (AMD EPYC).", "HSE06 single points in our DFT code, from r²SCAN+rVV10's states, 2 runs (84 to 85 atoms): 1,144 to 1,764 s each on 32 vCPUs (Intel Xeon).", "a look for atoms to remove, on the learned potential PET-MAD-S (1.6), 2 runs: 26 to 29 s each on 16 vCPUs (Intel Xeon).", "basin hopping on the learned potentials PET-MAD-XS and PET-MAD-S (1.6), 3 runs (88 atoms): 748 to 1,053 s each on 16 vCPUs (Intel Xeon).", "random changes to structures, with no calculation, 2 runs: 4 to 5 s each on 4 vCPUs (AMD EPYC).", "relaxations with a learned potential, and not DFT, 5 runs (88 atoms): 1 to 18 s each on one shared H100.", "r²SCAN+rVV10 relaxations of a coverage's candidates in our DFT code, with other functionals' single points (88 atoms): 3,019 s on 16 vCPUs (AMD EPYC 9755)."]}